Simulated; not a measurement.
{"formula": "GaSbTe3", "space_group": "P2_1/m", "property": "refractive index and optical absorption", "method": {"name": "r²SCAN+rVV10 by independent particles, moved to HSE06's gap, without excitons, local fields, phonons or spin–orbit coupling", "program": "dft", "known_error": "In our tests on 54 crystals with direct gaps over 1.2 eV, it missed the refractive index measured below the gap by 3% on average, while Abbe numbers were about a quarter too high, and absorption near the edge was often only half the measured."}, "notes": ["Local fields would lower the index and the absorption most for light polarised perpendicular to its layers. In our tests on four layered semiconductors, that index less the one within the layers was 0.2 to 0.6 too high, so a large birefringence may be half the real one, and a small one many times too small or of the wrong sign. If p, d or f levels of Sb and Te form a band edge, spin–orbit coupling mixes them, which can brighten a weak or forbidden transition, though not one that parity forbids.", "Coordinates of k are in the reciprocal axes of the conventional cell.", "The remaining notes are on the crystal's structure and ground state.", "Without spin–orbit coupling, a narrow gap in r²SCAN+rVV10 of a compound of Sb, Te, Hg or Tl can be too wide as well as too narrow."], "caution": "Some of these results are doubtful; see the notes after them.", "structure": {"cell": {"a": 6.896, "b": 4.231, "c": 11.515, "beta": 98.62}, "sites": [["Ga", "2e", 0.0194, 0.25, 0.2578], ["Sb", "2e", 0.4421, 0.25, 0.8255], ["Te", "2e", 0.1213, 0.25, 0.6342], ["Te", "2e", 0.3933, 0.25, 0.3248], ["Te", "2e", 0.7932, 0.25, 0.0538]], "relaxed_in": "r²SCAN+rVV10", "starting_structure": "a calculated one from the Alexandria database"}, "values": {"refractive_index_at_long_wavelengths": 4.1, "electronic_permittivity": 16.8, "refractive_index_at_589_nm": 5.29, "refractive_index_at_589_nm_by_polarisation": {"at 47° from c": 4.81, "at 39° from a": 5.18, "along b": 5.86}, "birefringence_at_long_wavelengths": 0.311, "birefringence_at_589_nm": 1.048, "abbe_number": null, "onset_of_direct_absorption_at_1_per_μm_eV": 0.72, "onset_above_band_gap_eV": 0.2, "onset_of_direct_absorption_at_10_per_μm_eV": 0.92, "direct_absorption_at_589_nm_per_μm": 29, "efficiency_of_an_ideal_solar_cell_0.5_μm_thick_by_direct_absorption_percent": 14.0}, "ground_state": {"method": "r²SCAN+rVV10", "program": "dft", "energy_above_hull_meV_per_atom": 45, "magnetic_order": "none"}, "notes_on_the_results": {"notes": ["Every transition is moved up by 0.26 eV, which makes the least direct gap 0.72 eV, as in HSE06. The band gap in HSE06 is 0.52 eV, and without phonons nothing is absorbed between the two.", "The transition across r²SCAN+rVV10's least direct gap, at a point near k = (0.29, 0, 0.29), is weak: its Kane energy 2|p|²/m is 0.66 eV, as a mean over polarisations. The first transition at that point whose mean Kane energy is 1 eV or more lies 1.57 eV higher.", "The polarisations' onsets lie close together: their spread, from where one reaches 1 per μm to where all do, is 0.08 eV.", "Up to 8 eV, the mean ε₂, smoothed, has peaks of 6.9 at 0.9 eV and 27 at 3.1 eV.", "Light of 589 nm lies above the direct gap, so the index there is the real part of a complex one, which we haven't tested and which can change fast with the wavelength. The mean index doesn't rise from 656 nm to 486, where it is 5.16 and 4.25, so it has no Abbe number.", "Sunlight (AM1.5G) offers 66.2 mA/cm² above the band gap of 0.52 eV, of which a film 500 nm thick on a mirror, with no reflection at its front, absorbs 58.9 by direct transitions. With only the radiative loss of a perfect absorber with that gap, a film's efficiency would be 14.0%.", "Spin–orbit coupling, which is left out, narrows the least direct gap by 0.11 eV, and may move the onsets by as much.", "The onsets share the error of HSE06's gap. In our tests on 27 semiconductors to which it gave under 1 eV, HSE06 missed the measured gap by 0.2 eV on average."]}, "run_times": {"this_property": ["HSE06 single point with band energies, 4 runs (10 atoms, 70 k-points): from 33 s (bands at 9 k-points) to 46 s (bands at 13 k-points) on 32 vCPUs (AMD EPYC), summing to 2.6 min.", "r²SCAN+rVV10 single point with independent-particle optics, 2 runs (10 atoms, 100 k-points): 42 s (1 k-point for the optics, 14 empty bands) and 19 min (58 empty bands) on 4 vCPUs (AMD EPYC).", "Together these used 2.7 vCPU-hours."]}}